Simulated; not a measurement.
{"formula": "Ca3AuN", "space_group": "Pm-3m", "property": "phonon-limited electrical resistivity", "method": {"name": "An attempt at harmonic phonons and their coupling to the electrons by linear response in r²SCAN, without spin–orbit coupling", "program": "dft", "known_error": "In our tests, several metals that have been made had an imaginary phonon in PBEsol, and of the 48 that didn't, three had one in r²SCAN."}, "values": {"resistivity_300K_microohm_cm": null}, "structure": {"cell": {"a": 4.804}, "sites": [["Ca", "3c", 0, 0.5, 0.5], ["Au", "1a", 0, 0, 0], ["N", "1b", 0.5, 0.5, 0.5]], "relaxed_in": "r²SCAN", "starting_structure": "a measured one from the Crystallography Open Database"}, "ground_state": {"method": "r²SCAN", "program": "dft", "energy_above_hull_meV_per_atom": 34, "magnetic_order": "none"}, "notes_on_the_results": {"notes": ["No value is given. In r²SCAN it has an imaginary harmonic phonon, of 4.5i meV at q = (0.5, 0.5, 0.5) in the reciprocal axes of the cell that is given. The crystal may distort, or be held by its atoms' own motion, or the functional may be wrong. A mode this small can also come from too few k-points. Over the three modes of that frequency, Ca has 100% of the atoms' mean square displacement. Of the mean square motion between Ca and its nearest neighbours (N), nearly all is across the bonds. There were 2 runs, in which the phonons' mesh, the k-points and the Fermi surface's mesh stood for supercells of the following widths. At 14, 29 and 86 Å, some phonons came out imaginary between the calculated wavevectors. At 17, 33 and 100 Å, a calculated phonon was imaginary, at 4.5i meV. Spin–orbit coupling is left out, which may matter with Au.", "The remaining notes are on the crystal's structure and ground state.", "Spin–orbit coupling takes the ground state's density of states at the Fermi level from 0.49 to 0.38 per eV per atom."]}, "run_times": {"this_property": ["r²SCAN single point, 2 runs (5 atoms): 5 s (5×5×5 k-mesh) and 12 s (864 k-points) on 4 vCPUs (Intel Xeon).", "r²SCAN relaxation (5 atoms, 500 k-points, 3 steps): 12 s on 4 vCPUs (Intel Xeon).", "r²SCAN DFPT electron–phonon coupling with its ground state, Boltzmann resistivity and Eliashberg equations, completed despite an imaginary phonon (5 atoms, 6×6×6 k-mesh, 3×3×3 q-mesh, 18×18×18 fine k- and q-mesh): 5.2 min on 16 vCPUs (Intel Xeon).", "r²SCAN DFPT electron–phonon coupling with its ground state, Boltzmann resistivity and Eliashberg equations, stopped early after an imaginary phonon (5 atoms, 256 k-points, 32-point q-mesh): 77 s on 16 vCPUs (Intel Xeon).", "Together these used 1.8 vCPU-hours."]}}